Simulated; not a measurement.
{"subject": "Diffusion of one Pt adatom on diamond(111), with one H on each top C atom", "series": ["Adatoms on diamond(111), with one H on each top C atom, in which the adatom changes"], "substrate": "The cell has C₉₆H₃₂ and one adatom, in 10.06 × 10.06 Å at 120°, and is 22.3 Å high. The slab was cut from the bulk crystal, with 3 bilayers and an H-capped back. The lowest bilayer and its H are held. Its lattice constants are r²SCAN+rVV10's. The clean slab was relaxed in each semilocal method, also from one random shake, which found nothing lower by over 0.02 eV.", "method": {"r²SCAN+rVV10": "Plane-wave PAW in the DFT code, with a cutoff of 570 eV (the middle of a smooth one), 2 × 2 k-points centred on Γ, Gaussian smearing of 0.01 eV extrapolated to zero, and a dipole correction. Spin is collinear, with a free moment. Each site and saddle is converged to 0.03 eV/Å on DFT's own forces, and each saddle's DFT curvature along its path is negative or nearly zero, unless a doubt says otherwise. Forces had an SCF tolerance of 1e-6 eV an atom, which is looser than the default. Each energy had the default, and the program's search for lower electronic states.", "rev-vdW-DF2": "Converged in the same way in the same cell, with a cutoff of 510 eV. Its points began at r²SCAN+rVV10's, and it had no search of its own for other sites or paths.", "PBEsol": "Converged in the same way in the same cell, with a cutoff of 510 eV. r²SCAN+rVV10's points didn't give its barriers, so it had a search of its own, from those paths.", "HSE06+D3(BJ)": "Single points on r²SCAN+rVV10's structures, at 510 eV, with the search for lower electronic states. D3 has its published weights, under which its coefficients can jump along a path, so the barriers are HSE06's without it. Only each route's highest saddle was repeated.", "search": "The learned potential PET-MAD-S v1.6.0 and then PET-OMat-S v1.0.0, corrected to this case's 29 r²SCAN+rVV10 points, proposed the structures. From 6 unlike places it found 2 sites and traced 4 paths between sites. Exchange with the surface's atoms isn't covered. Every energy here is DFT's, but which sites a saddle joins, and the stability of each point in other directions, rest on that corrected potential. Two uncorrected potentials also relaxed starts on and between the surface's caps. DFT tried 2 proposals of theirs, which gave no site under the lowest until then. One more round let routes stop at minima beneath the surface that lie above the lowest site, and gave no clearly lower route on the corrected potential.", "left_out": "The energies have no zero-point or thermal part, and no spin–orbit coupling. The cell is neutral, and the surface has no defects but those named."}, "known_errors": ["Against 87 measured barriers on flat faces, mostly of metals, r²SCAN+rVV10's median error is 26% (0.08 eV), more often too high than too low, which misses our mark of 20%. Between cases that share an adatom or a substrate and differ by over 0.1 eV, it has the right order in 169 of 186 pairs, with a mean error of 47% of the mean difference. The measurements have errors too, and those of different laboratories sometimes differ severalfold. Only 9 of them aren't on metals (Ge(001), Si(001), TiO2(110), graphene), and there the median error is 31% (0.09 eV), or 26% in PBEsol.", "Against 26 measured adsorption energies of metal atoms, nearly all on metals, r²SCAN+rVV10's median error is 26% (0.53 eV; always guessing the measured median gives 15%), and it binds too strongly in 21. That misses our mark of 10%.", "A harder search from other starts, begun on another potential, was made for 19 random cases of this sort (4 slower ones, on the less symmetric faces above all, had not ended, and may do worse). It changed 1 of 18 barriers by over 0.03 eV (+0.12 eV), and 3 more had a value in only one of the searches. Rearranged structures are only met by chance, and it met one over 0.1 eV below the usual search's lowest in 4 of those cases. In one its lowest site was 0.1 eV (3%) lower.", "Thicker or wider slabs of this sort weren't tried with an adatom."], "meanings": "An adsorption energy is from the clean slab and the free atom, and is negative where the atom binds. A barrier for hopping is the highest saddle on the lowest route that was found from the adatom's lowest site to a copy of it, less that site's energy. A structure counts as rearranged, and not as a site, if an atom of the slab has left its place, or if the adatom lies over 2 Å below where it would touch the slab from above (by covalent radii). Hydrogen isn't counted in that height, and at a site the hydrogens may have turned, and one may have left its atom, by up to 4.2 Å.", "doubts": ["Some of these results are doubtful; see the notes after them."], "energies_eV": {"barrier for hopping, in the easiest direction": {"r²SCAN+rVV10": 1.733, "rev-vdW-DF2": 1.568, "PBEsol": 1.52, "HSE06": 1.425}, "adsorption energy": {"r²SCAN+rVV10": -2.721, "rev-vdW-DF2": -2.661, "PBEsol": -2.985, "HSE06+D3(BJ)": -2.32}}, "agreement_between_methods": ["The barrier for hopping spans 0.308 eV among these 4 methods, or 20% of their mean size.", "The adsorption energy spans 0.665 eV among these 4 methods, or 25% of their mean size.", "They agree on the sign of each energy that more than one of them gives."], "rates_per_second": {"about": "At 25, 100, 250 and 400 °C, for crossing one copy of that saddle from the site that its barrier counts from, by transition-state theory with no tunnelling or recrossing. The prefactors haven't been checked against measurements, and an error of 0.1 eV in a barrier changes a rate 49-fold at 25 °C and 5.6-fold at 400 °C.", "hopping, in the easiest direction": {"prefactor": "6.2e12, 7.8e12, 1.1e13, 1.4e13 (assumed to be kT/h, so these rates may be tenfold off or more)", "r²SCAN+rVV10": "3.2e-17, 3.1e-11, 2.2e-4, 1.5e0", "rev-vdW-DF2": "1.9e-14, 5.2e-9, 8.6e-3, 2.6e1", "PBEsol": "1.3e-13, 2.3e-8, 2.5e-2, 5.8e1", "HSE06": "5.1e-12, 4.4e-7, 2.0e-1, 3.0e2", "fastest_over_slowest": "1.6e5, 1.4e4, 9.3e2, 2.0e2"}}, "routes_in_r²SCAN+rVV10": {"barrier for hopping, in the easiest direction": "Routes of this height span the whole plane. On the corrected potential one of them has 5 moves, of 0.3, 0.5, 0.3, 1.1 and 1.0 Å, and advances by (-1.2, -2.2) Å."}, "sites_and_saddles_in_r²SCAN+rVV10": {"lowest site": {"nearest_neighbours_A": "1 H at 1.52, 1 C at 2.04", "height_over_the_clean_slab's_outermost_atom_A": 0.89, "most_displaced_atom_of_the_slab": "H, by 1.81 Å, with its neighbours 1 Pt at 1.52 Å", "adatom's_Bader_charge_e": -0.06, "adatom's_Hirshfeld_moment_muB": 0.0, "highest_filled_and_lowest_empty_level_at_the_sampled_k_points_from_the_vacuum_eV": {"r²SCAN+rVV10": [-4.29, -2.37], "HSE06+D3(BJ)": [-4.67, -2.0]}, "atoms_around_the_adatom_A": "Pt 0.00 0.00 0.00; H -0.54 1.29 0.62; C -0.16 0.36 -2.00; H 1.11 -1.81 -0.87; H -1.44 -1.82 -0.90; H 2.36 0.37 -0.89; C -0.17 -1.09 -2.49; H -2.69 0.36 -0.89; C 1.09 -1.81 -2.00; H 1.10 2.54 -0.89; C 1.09 1.09 -2.47; C -1.42 1.09 -2.46; H -1.43 2.56 -0.89; C -1.43 -1.82 -2.01; C 2.36 0.37 -2.00; C -2.69 0.36 -1.99; C 1.09 2.55 -1.99; C -1.43 2.55 -1.99; C 2.35 -1.08 -2.48; C -2.69 -1.09 -2.49; H -0.18 -3.99 -0.89; C -0.17 3.27 -2.48; H 3.61 -1.81 -0.89; C -0.17 -1.09 -4.04"}, "saddle of the hop": {"energy_over_the_lowest_site_eV": 1.733, "nearest_neighbours_A": "1 H at 1.61", "height_over_the_clean_slab's_outermost_atom_A": 1.35, "most_displaced_atom_of_the_slab": "H, by 0.33 Å", "adatom's_Bader_charge_e": -0.23, "adatom's_Hirshfeld_moment_muB": 0.0, "highest_filled_and_lowest_empty_level_at_the_sampled_k_points_from_the_vacuum_eV": {"r²SCAN+rVV10": [-4.38, -3.43], "HSE06+D3(BJ)": [-4.67, -2.82]}, "adatom's_rough_share_of_the_motion_along_the_path": 0.4, "atoms_around_the_adatom_A": "Pt 0.00 0.00 0.00; H -0.85 0.49 -1.27; H 1.90 0.33 -1.35; H 0.67 -1.81 -1.35; C -0.57 0.32 -2.49; H 0.68 2.49 -1.35; H -1.82 -1.84 -1.35; C 1.94 0.33 -2.46; C 0.69 -1.85 -2.46; C 0.69 1.06 -2.94; C -0.57 -1.13 -2.94; H -1.83 2.50 -1.35; H -3.09 0.33 -1.35; C 0.68 2.51 -2.45; C -1.83 -1.85 -2.45; C -1.84 1.06 -2.94; C 1.94 -1.12 -2.95; H 3.19 -1.85 -1.35; C -1.83 2.51 -2.46; C -3.09 0.33 -2.46"}, "other site 1": {"energy_over_the_lowest_site_eV": 1.684, "nearest_neighbours_A": "2 H at 1.86", "height_over_the_clean_slab's_outermost_atom_A": 1.43, "most_displaced_atom_of_the_slab": "H, by 0.05 Å", "adatom's_Bader_charge_e": -0.2, "adatom's_Hirshfeld_moment_muB": 0.0, "highest_filled_and_lowest_empty_level_at_the_sampled_k_points_from_the_vacuum_eV": {"r²SCAN+rVV10": [-4.54, -3.59]}, "atoms_around_the_adatom_A": "Pt 0.00 0.00 0.00; H 0.50 -1.14 -1.38; H -0.74 1.00 -1.38; H 1.74 1.00 -1.42; H -1.98 -1.14 -1.43; C 0.50 -1.15 -2.56; C -0.75 1.02 -2.56; C -0.75 -0.43 -3.03; C 1.77 1.02 -2.54; C -2.01 -1.16 -2.53; C 1.77 -0.43 -3.02; C 0.51 1.75 -3.02; H 3.01 -1.15 -1.42; H 0.51 3.19 -1.42; H -0.75 -3.33 -1.42; H -3.26 1.02 -1.42; C 0.51 -2.61 -3.01; C -2.01 1.75 -3.01; H 1.77 -3.33 -1.42; H -2.01 3.20 -1.42; C 3.02 -1.16 -2.53; C 0.51 3.20 -2.53"}}, "in_the_other_searches": {"PBEsol": {"lowest site": {"nearest_neighbours_A": "1 H at 1.53, 1 C at 2.03", "size_of_the_adatom's_moment_muB": 0.0}, "saddle of the easiest hop": {"nearest_neighbours_A": "2 H at 1.62, 2 C at 2.24", "size_of_the_adatom's_moment_muB": 0.0}}}, "clean_surface": {"band_edges_on_a_Γ_centred_3x3_mesh_from_the_vacuum_eV": {"r²SCAN+rVV10": [-3.81, -0.71], "HSE06+D3(BJ)": [-4.24, -0.72]}, "the_same_at_the_k_points_of_the_adatom's_runs,_which_can_miss_the_edges": {"r²SCAN+rVV10": [-3.81, -0.7], "HSE06+D3(BJ)": [-4.24, -0.72]}}, "free_atom": {"moment_muB": {"r²SCAN+rVV10": 2.0, "rev-vdW-DF2": 2.0, "PBEsol": 2.0, "HSE06+D3(BJ)": 2.0}, "has_fractional_occupations_in": ["rev-vdW-DF2", "PBEsol"]}, "notes_on_the_results": {"doubts": ["At the lowest site one C–H bond has gone from 1.10 to 2.80 Å, with that H 1.52 Å from the adatom. So the adsorption energy includes a partial or whole reaction with the surface, and a hop may break and remake such bonds. Routes on which the atom carries that H away weren't counted, and may be far easier."]}, "run_times": ["r²SCAN+rVV10 relaxation of a clean slab (128 atoms): 45 s on 16 vCPUs (AMD EPYC).", "search for sites and paths on the learned potential PET-MAD-S v1.6.0 (129 atoms): 236 s on 16 vCPUs (Intel Xeon).", "r²SCAN+rVV10 single points that steer the search in the DFT code, 7 runs (129 atoms): 80 to 477 s each on 16 vCPUs (AMD EPYC, AMD EPYC 9755, Intel Xeon, Intel Xeon 6975P-C).", "search for sites and paths on the learned potential PET-OMat-S v1.0.0, corrected to the DFT points so far, 8 runs (129 atoms): 205 to 893 s each on 16 vCPUs (AMD EPYC, Intel Xeon).", "r²SCAN+rVV10 points that settle a minimum, and its search for lower states, in the DFT code, 2 runs (129 atoms): 166 to 677 s each on 16 vCPUs (Intel Xeon).", "r²SCAN+rVV10 points that settle a saddle, and its search for lower states, in the DFT code, 2 runs (129 atoms): 229 to 578 s each on 16 vCPUs (AMD EPYC).", "search for sites between the caps, on the learned potential PET-MAD-S v1.6.0 (129 atoms): 57 s on 16 vCPUs (Intel Xeon).", "search for sites between the caps, on the learned potential PET-OMat-S v1.0.0 (129 atoms): 67 s on 16 vCPUs (AMD EPYC).", "r²SCAN+rVV10 single point of a clean slab, with the search for lower states, in the DFT code (128 atoms): 124 s on 16 vCPUs (AMD EPYC 9755).", "r²SCAN+rVV10 states of a free atom in the DFT code (1 atoms): 323 s on 8 vCPUs (AMD EPYC).", "r²SCAN+rVV10 single point of a clean slab, for its band edges, in the DFT code (128 atoms): 9 s on one H200.", "rev-vdW-DF2 relaxation of a clean slab, 2 runs (128 atoms): 20 to 63 s each on 16 vCPUs (AMD EPYC).", "rev-vdW-DF2 single point of a clean slab, with the search for lower states, in the DFT code (128 atoms): 54 s on 16 vCPUs (AMD EPYC).", "rev-vdW-DF2 states of a free atom in the DFT code (1 atoms): 52 s on 8 vCPUs (AMD EPYC).", "rev-vdW-DF2 points that settle a minimum, and its search for lower states, in the DFT code (129 atoms): 125 s on 16 vCPUs (AMD EPYC).", "rev-vdW-DF2 points that settle a saddle, and its search for lower states, in the DFT code (129 atoms): 490 s on 16 vCPUs (Intel Xeon).", "PBEsol relaxation of a clean slab, 2 runs (128 atoms): 10 to 36 s each on 16 vCPUs (AMD EPYC).", "PBEsol single point of a clean slab, with the search for lower states, in the DFT code (128 atoms): 37 s on 16 vCPUs (AMD EPYC).", "PBEsol states of a free atom in the DFT code (1 atoms): 22 s on 8 vCPUs (AMD EPYC).", "PBEsol points that settle a minimum, and its search for lower states, in the DFT code, 2 runs (129 atoms): 91 to 157 s each on 16 vCPUs (AMD EPYC).", "PBEsol points that settle a saddle, and its search for lower states, in the DFT code, 2 runs (129 atoms): 119 to 900 s each on 16 vCPUs (AMD EPYC, Intel Xeon).", "PBEsol single points that steer the search in the DFT code, 2 runs (129 atoms): 104 to 287 s each on 16 vCPUs (AMD EPYC 9755).", "HSE06+D3(BJ) single point of a clean slab, with the search for lower states, in the DFT code (128 atoms): 29 s on one H200.", "HSE06+D3(BJ) states of a free atom in the DFT code (1 atoms): 70 s on 8 vCPUs (AMD EPYC).", "HSE06+D3(BJ) single point of a clean slab, for its band edges, in the DFT code (128 atoms): 12 s on one H200.", "HSE06+D3(BJ) single points, with the search for lower states, in the DFT code (129 atoms): 45 s on one H100."]}